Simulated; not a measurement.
{"formula": "ScHfNi2Al4", "space_group": "Amm2", "property": "electric field gradients and quadrupole couplings", "method": {"name": "r²SCAN", "program": "our DFT code", "known_error": "In our tests on 74 crystals, 83 quadrupole couplings of various elements lay typically 10% from the measured ones, and within 25% four times in five, though small ones can be far off."}, "notes": ["The gradients are for atoms at rest. Vzz is the tensor's principal value of largest size. A coupling is the size of eQVzz/h, for the isotope's tabulated quadrupole moment Q (Stone, IAEA, INDC(NDS)-0833, 2021). A site's number counts its element's sites in the structure's order.", "Spin–orbit coupling is left out, which can move the gradients at and beside Hf. In our tests it moved some heavy elements' by next to nothing, and Bi's in Bi₂Se₃ by over half."], "caution": "Some of these results are doubtful; see the notes after them.", "structure": {"cell": {"a": 6.523, "b": 4.016, "c": 9.461}, "sites": [["Sc", "2a", 0, 0, 0], ["Hf", "2b", 0.5, 0, 0.1358], ["Ni", "2a", 0, 0, 0.2756], ["Ni", "2b", 0.5, 0, 0.8599], ["Al", "4c", 0.2008, 0, 0.7124], ["Al", "4c", 0.301, 0, 0.4235]], "relaxed_in": "r²SCAN", "starting_structure": "a calculated one from the Open Quantum Materials Database"}, "values": {"sites": {"Sc": {"Vzz_1e21_V_per_m2": -2.69, "asymmetry": 0.66, "isotope": "45Sc", "quadrupole_coupling_size_MHz": 14.3, "highest_NQR_line_MHz": 2.93}, "Hf": {"Vzz_1e21_V_per_m2": -18.4, "asymmetry": 0.56, "isotope": "177Hf", "quadrupole_coupling_size_MHz": 1497, "highest_NQR_line_MHz": 310}, "Ni1": {"Vzz_1e21_V_per_m2": 3.26, "asymmetry": 0.3, "isotope": "61Ni", "quadrupole_coupling_size_MHz": 12.8, "highest_NQR_line_MHz": 6.47}, "Ni2": {"Vzz_1e21_V_per_m2": 3.35, "asymmetry": 0.51, "isotope": "61Ni", "quadrupole_coupling_size_MHz": 13.1, "highest_NQR_line_MHz": 6.84}, "Al1": {"Vzz_1e21_V_per_m2": 1.9, "asymmetry": 0.05, "Vzz_axis": "along c", "isotope": "27Al", "quadrupole_coupling_size_MHz": 6.72, "highest_NQR_line_MHz": 2.02}, "Al2": {"Vzz_1e21_V_per_m2": 1.31, "asymmetry": 0.04, "Vzz_axis": "along c", "isotope": "27Al", "quadrupole_coupling_size_MHz": 4.64, "highest_NQR_line_MHz": 1.39}}}, "ground_state": {"method": "r²SCAN", "program": "our DFT code", "energy_above_hull_meV_per_atom": 1, "magnetic_order": "none"}, "notes_on_the_results": {"notes": ["By Löwdin's projections, Al1's p orbital along the axis of Vzz holds 0.77 electrons, and the two across it 0.87 each on average; Al2's p orbital along the axis of Vzz holds 0.79 electrons, and the two across it 0.86 each on average. These counts move charge from anions to cations, so they compare only between sites with like neighbours, and to about 0.03 electron. In our tests an imbalance of under 0.2 electron followed the gradient poorly.", "The gradient at Ni1 and Ni2 is less sure than the known error says. In our repeats of gradients over 0.3 × 10²¹ V/m² that passed our other checks, our DFT code's and VASP's sizes differed by over a quarter at 17 of 48 sites of Ni and 12 of 44 of Ir, against 4% of all others.", "At Sc, Hf, Ni1 and Ni2, a coarser mesh of k-points may change the gradient by up to a quarter, or by 0.04 × 10²¹ V/m² where it is small."]}, "run_times": {"this_property": ["Our DFT code, r²SCAN single point with electric field gradients, 2 runs (8 atoms): 22 s (1,470 k-points) and 43 s (3,240 k-points) on 16 vCPUs (AMD EPYC).", "Our DFT code, r²SCAN single point (8 atoms, 800 k-points): 39 s on 4 vCPUs (AMD EPYC).", "Together these used 20 vCPU-minutes."]}}